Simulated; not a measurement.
{"formula": "CaIn5", "space_group": "Cmmm", "property": "optical response and colour of a metal", "method": {"name": "r²SCAN", "program": "dft", "known_error": "In our tests on 21 metals, its reflectance near 633 nm missed the measured one by 4 percentage points in the median, but by 19 to 28 in copper, TiN and AuAl₂, and in an earlier test by 38 in VN."}, "notes": ["The spectrum is that of independent particles, without local fields or spin–orbit coupling. The free electrons' damping isn't calculated, but taken as 0.1 eV. The transitions between bands are smeared by 0.1 eV, and their lifetimes, which would smooth peaks and dips, are left out.", "A reflectance is a flat surface's at normal incidence, and the colour is that of its mirror reflection in daylight. They and ε are means over polarisations. The film is free-standing and has that mean ε, and the sunlight is AM1.5G. The sphere is far smaller than the wavelength, and a value for a range is a mean over photon energy.", "The lowest plasmon is taken as the first energy at which ε₁ rises through zero with an ε₂ under 2, or under 5 if that zero is sharp. The strongest peak of energy loss can lie far higher. Over 8 eV ε₁ often grazes zero, so the plasmon can be many eV wide, and another zero could have counted. Its energy hasn't been tested against measurement."], "values": {"unscreened_plasma_energy_of_free_electrons_eV": 6.28, "least_unscreened_plasma_energy_over_polarisations_eV": 5.18, "polarisation_of_plasmon_and_onset": "along c", "lowest_plasmon_eV": 11.19, "interband_onset_eV": null, "reflectance_percent": {"450 nm": 81, "550 nm": 81, "633 nm": 82, "650 nm": 82}, "permittivity_at_633_nm": {"ε1": -30, "ε2": 23}, "interband_ε2": {"0.5 eV": 102, "0.75 eV": 89, "1 eV": 87, "1.25 eV": 65, "1.5 eV": 45, "2 eV": 21, "3 eV": 7.8, "5 eV": 2.3}, "plasmonic_quality_−ε1/ε2_at_633_nm": 1.3, "colour_CIELAB": {"L*": 92, "a*": 0, "b*": 0, "C*": 0}, "sunlight_absorbed_by_an_opaque_piece_percent": 18, "daylight_through_a_10_nm_film_percent": 15, "width_of_hyperbolic_range_eV": 0.0, "absorption_of_a_small_sphere_in_water_um2_per_um3": {"400 to 700 nm": 7.3, "700 to 1350 nm": 1.7}, "mean_interband_ε2_from_800_to_2500_nm": 77}, "structure": {"cell": {"a": 4.78, "b": 13.731, "c": 4.766}, "sites": [["Ca", "2a", 0, 0, 0], ["In", "2c", 0.5, 0, 0.5], ["In", "4i", 0, 0.3269, 0], ["In", "4j", 0, 0.1704, 0.5]], "relaxed_in": "r²SCAN", "starting_structure": "a calculated one from the Alexandria database"}, "ground_state": {"method": "r²SCAN", "program": "dft", "energy_above_hull_meV_per_atom": 47, "magnetic_order": "none"}, "notes_on_the_results": {"notes": ["The free electrons' plasma energy is 6.28 eV (6.6 along a, 5.2 along b and 6.9 along c). The plasmon is given for light polarised along c, where the crystal conducts best. With the transitions between bands, the lowest plasmon lies at 11.19 eV, where that polarisation's ε₁ rises through zero and ε₂, with the free electrons' part, is 0.13.", "For light polarised along c, the ε₂ of the transitions between bands is already over 1 at 0.3 eV, the lowest energy that is looked at, so no onset is given. A clear window, in which it stays under 1 just above the plasmon, is looked for only where the plasmon lies under 5 eV.", "At 633 nm, depending on the polarisation, it reflects 83% along a, 80% along b and 82% along c, a contrast of 3 points.", "The absorption of a small sphere of it in water has no strong, clear peak between 0.5 and 5 eV, but rises to 137 μm² per μm³ by 5 eV. The sphere's plasmon needs ε₁ near −3.5 and a small ε₂.", "From 0.65 eV to 0.99 eV, ε₁ is negative for one polarisation and positive for another. But to count as hyperbolic it has to be larger in size than ε₂ in both, and no such range is 0.05 eV wide. Within that stretch it comes nearest at 0.80 eV, where ε is −56 + 111i along a, 11 + 101i along b and −66 + 77i along c."]}, "run_times": {"this_property": ["r²SCAN single point with independent-particle optics (6 atoms, 400 k-points, 100-point k-mesh for the optics, 88 bands, k·p interpolation between the k-points): 54 s on 4 vCPUs (AMD EPYC)."]}}